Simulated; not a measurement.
{"formula": "AgMoBr6", "space_group": "R-3", "property": "magnetic ground state among collinear orders", "method": {"name": "r²SCAN+U+rVV10 (U = 2.7 eV on Mo)", "program": "dft", "known_error": "On oxides and halides with a U in our tests, it told rightly whether a magnet has a net moment or is an antiferromagnet in 158 of 184, missed measured ordered moments by 0.3 μB on average, and gave an order to 10 of 11 that really have none. Its competing phases and elements may have used any of our builds. Put on one zero, their energies agreed within 0.13 meV per atom in nine of ten, but about one magnetic run in fifty ended in another state."}, "notes": ["The moments are spins alone, and a site's is that within a sphere whose radius is about 0.4 of its atom's shortest bond. That holds only a third to three quarters of a 4d or 5d ion's spin.", "The polarisation is averaged over about 0.1 eV."], "caution": "Some of these results are doubtful; see the notes after them.", "structure": {"cell": {"a": 6.447, "c": 17.807}, "sites": [["Ag", "3a", 0, 0, 0], ["Mo", "3b", 0, 0, 0.5], ["Br", "18f", -0.0047, 0.3504, 0.0853]], "relaxed_in": "r²SCAN+U+rVV10 (U = 2.7 eV on Mo)", "starting_structure": "a calculated one from the Alexandria database"}, "values": {"magnetic_order": "ferromagnetic", "kind_of_order_is_decided_in_this_method": true, "net_moment_μB_per_formula_unit": 1.0, "magnetisation_T": 0.055, "site_moments_μB": {"Ag": -0.24, "Mo": 1.9, "Br": -0.16}, "spin_polarisation_at_fermi_level_percent": 100, "whole_band_gap_of_the_insulating_spin_eV": 2.94, "list_of_orders": [{"order": "parallel spins", "energy_meV_per_magnetic_atom": 0}, {"order": "spins opposed in 1/3 of the Mo–Mo pairs at 6.45 Å and 1/6 at 7.01 Å", "energy_meV_per_magnetic_atom": 89}, {"order": "spins opposed in 2/3 of the Mo–Mo pairs at 6.45 Å and 2/3 at 7.01 Å", "energy_meV_per_magnetic_atom": 143}, {"order": "spins opposed in 2/3 of the Mo–Mo pairs at 6.45 Å and 1/3 at 7.01 Å", "energy_meV_per_magnetic_atom": 153}]}, "ground_state": {"method": "r²SCAN+U+rVV10", "program": "dft", "energy_above_hull_meV_per_atom": 89}, "notes_on_the_results": {"notes": ["By their coarse meshes of k-points, the list's energies can be several meV off.", "This is the lowest state found from eight collinear starts. The list's distances and energies, per Mo, are from rougher runs with fewer k-points, on the structure relaxed from parallel spins. With the two compared states relaxed and with the full k-points, the best other state (spins opposed in 2/3 of the pairs at 6.45 Å and 2/3 at 7.01 Å) lies 88 meV per Mo higher. The list leaves out further states, from +155 up.", "The best other state, which lay at +143 meV per Mo in the rougher runs, has relaxed into a structure that differs from the ground state's by a strain of up to 6.1% and shifts of up to 0.15 Å. A start with parallel spins that is relaxed from there reaches no clearly lower form.", "The electrons with a U may settle in several states, and this is the lowest that a search found in this cell.", "It is a half-metal, with its gap in the minority spin.", "The crystal comes out as a metal with its U, which suits insulators: a U favours moments, and an order of charges or orbitals that would open a gap can be missed."]}}